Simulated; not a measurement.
{"formula": "Cr3Ni12In", "space_group": "P4/mmm", "property": "electric field gradients and quadrupole couplings", "method": {"name": "r²SCAN", "program": "our DFT code", "known_error": "In our tests on 74 crystals, none a known magnet or with a U, 83 quadrupole couplings lay typically 10% from the measured ones, but small ones can be far off, and in four salts with nearly degenerate d orbitals Fe's Mössbauer splittings were mostly 1.6 to 3 times too large."}, "notes": ["The gradients are for atoms at rest. Vzz is the tensor's principal value of largest size. A coupling is the size of eQVzz/h, for the isotope's tabulated quadrupole moment Q (Stone, IAEA, INDC(NDS)-0833, 2021). A site's number counts its element's sites in the structure's order.", "Spin–orbit coupling is left out, which can move the gradients at and beside In. In our tests it moved some heavy elements' by next to nothing, and Bi's in Bi₂Se₃ by over half.", "The gradients are those of the magnetic state, whose order, uneven filling of the orbitals or slight distortion can give a site a gradient or an asymmetry that the structure's symmetry forbids. Where it makes a site's atoms differ, the largest is given. An NQR line leaves out the hyperfine field of that order, which would split it.", "The remaining notes are on the crystal's structure and ground state.", "r²SCAN puts the magnetic metals Cr, Fe and Co too low in energy beside many of their compounds, so one that has been made can seem unstable, most of all where that element is among its competing phases.", "r²SCAN can give a metal moments that are too large, or that the real one lacks, and can choose the wrong order."], "caution": "Some of these results are doubtful; see the notes after them.", "structure": {"cell": {"a": 3.573, "c": 14.255}, "sites": [["Cr", "1a", 0, 0, 0], ["Cr", "2g", 0, 0, 0.2439], ["Ni", "1c", 0.5, 0.5, 0], ["Ni", "1d", 0.5, 0.5, 0.5], ["Ni", "2h", 0.5, 0.5, 0.2437], ["Ni", "4i", 0, 0.5, 0.1223], ["Ni", "4i", 0, 0.5, 0.3638], ["In", "1b", 0, 0, 0.5]], "relaxed_in": "r²SCAN", "starting_structure": "a guess, made by putting other elements into a known structure and scaling its cell"}, "values": {"sites": {"Cr1": {"Vzz_1e21_V_per_m2": -0.29, "asymmetry": 0.0, "isotope": "53Cr", "quadrupole_coupling_size_MHz": 1.06, "highest_NQR_line_MHz": 0.528}, "Cr2": {"Vzz_1e21_V_per_m2": 0.04}, "Ni1": {"Vzz_1e21_V_per_m2": -1.84, "asymmetry": 0.0, "isotope": "61Ni", "quadrupole_coupling_size_MHz": 7.22, "highest_NQR_line_MHz": 3.61}, "Ni2": {"Vzz_1e21_V_per_m2": -1.6, "asymmetry": 0.0, "isotope": "61Ni", "quadrupole_coupling_size_MHz": 6.28, "highest_NQR_line_MHz": 3.14}, "Ni3": {"Vzz_1e21_V_per_m2": -2.4, "asymmetry": 0.0, "isotope": "61Ni", "quadrupole_coupling_size_MHz": 9.41, "highest_NQR_line_MHz": 4.7}, "Ni4": {"Vzz_1e21_V_per_m2": -2.47, "asymmetry": 0.31, "isotope": "61Ni", "quadrupole_coupling_size_MHz": 9.66, "highest_NQR_line_MHz": 4.9}, "Ni5": {"Vzz_1e21_V_per_m2": -2.31, "asymmetry": 0.48, "isotope": "61Ni", "quadrupole_coupling_size_MHz": 9.05, "highest_NQR_line_MHz": 4.69}, "In": {"Vzz_1e21_V_per_m2": 1.34, "asymmetry": 0.0, "Vzz_axis": "along c", "isotope": "115In", "quadrupole_coupling_size_MHz": 25.1, "highest_NQR_line_MHz": 4.18}}}, "ground_state": {"method": "r²SCAN", "program": "our DFT code", "energy_above_hull_meV_per_atom": 38, "magnetic_order": "ferrimagnetic", "kind_of_order_is_decided_in_this_method": false}, "notes_on_the_results": {"notes": ["By Löwdin's projections, In's p orbital along the axis of Vzz holds 0.92 electrons, and the two across it 0.86 each on average. These counts move charge from anions to cations, so they compare only between sites with like neighbours, and to about 0.03 electron. In our tests an imbalance of under 0.2 electron followed the gradient poorly.", "The gradient at Ni1, Ni2, Ni3, Ni4 and Ni5 is less sure than the known error says. In our repeats of gradients over 0.3 × 10²¹ V/m² that passed our other checks, our DFT code's and VASP's sizes differed by over a quarter at 17 of 48 sites of Ni and 12 of 44 of Ir, against 4% of all others.", "At Cr1, Cr2, Ni1, Ni2, Ni3, Ni4 and Ni5, a coarser mesh of k-points may change the gradient by up to a quarter, or by 0.04 × 10²¹ V/m² where it is small.", "At Cr2 the asymmetry comes out as 0.00, and 53Cr's coupling and highest NQR line as 0.143 and 0.072 MHz. Only Vzz is given as a value, and it shows only that the gradient is near zero, since in a metal so small a one may be mostly the k-mesh's noise.", "The remaining notes are on the crystal's structure and ground state.", "The magnetic order is undecided, since the lowest states are too close to rank with confidence."]}, "run_times": {"this_property": ["Our DFT code, r²SCAN single point with electric field gradients, 2 runs (16 atoms, spin-polarised): 82 s (484 k-points) and 1.9 min (972 k-points) on 16 vCPUs (Intel Xeon).", "Our DFT code, r²SCAN single point (16 atoms, 1,352 k-points, spin-polarised): 3.1 min on 16 vCPUs (Intel Xeon).", "Together these used 1.7 vCPU-hours."]}}